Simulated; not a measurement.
{"formula": "WMo", "space_group": "Cmme", "property": "electric field gradients and quadrupole couplings", "method": {"name": "r²SCAN", "program": "dft", "known_error": "In our tests on 74 crystals, 83 quadrupole couplings of various elements lay typically 10% from the measured ones, and within 25% four times in five, though small ones can be far off."}, "notes": ["The gradients are for atoms at rest. Vzz is the tensor's principal value of largest size. A coupling is the size of eQVzz/h, for the isotope's tabulated quadrupole moment Q (Stone, IAEA, INDC(NDS)-0833, 2021).", "Spin–orbit coupling is left out, which can move the gradients at and beside W. In our tests it moved some heavy elements' by next to nothing, and Bi's in Bi₂Se₃ by over half.", "We haven't compared a gradient at W with measurement, so the known error doesn't cover it."], "caution": "Some of these results are doubtful; see the notes after them.", "values": {"sites": {"W": {"Vzz_1e21_V_per_m2": -1.18, "asymmetry": 0.35}, "Mo": {"Vzz_1e21_V_per_m2": 0.38, "asymmetry": 0.54, "Vzz_axis": "along b", "isotope": "95Mo", "quadrupole_coupling_size_MHz": 0.203, "highest_NQR_line_MHz": 0.058}}}, "structure": {"cell": {"a": 3.16, "b": 4.47, "c": 8.936}, "sites": [["W", "4g", 0, 0.25, 0.1255], ["Mo", "4g", 0, 0.25, 0.6246]], "relaxed_in": "r²SCAN", "starting_structure": "a calculated one from the Alexandria database"}, "ground_state": {"method": "r²SCAN", "program": "dft", "energy_above_hull_meV_per_atom": 10, "magnetic_order": "none"}, "notes_on_the_results": {"notes": ["At Mo, a coarser mesh of k-points changes the gradient by 22%.", "By Löwdin's projections, Mo's d orbitals hold 5.24 electrons, and dxy + dx²−y² − (dxz + dyz)/2 − dz² is +0.02, with z along the axis of Vzz. These counts move charge from anions to cations, so they compare only between sites with like neighbours, and to about 0.03 electron. A positive imbalance makes Vzz more positive, but uneven p orbitals, which aren't counted, often outweigh it.", "At W, a coarser mesh of k-points may change the gradient by up to a quarter, or by 0.04 × 10²¹ V/m² where it is small.", "The remaining notes are on the crystal's structure and ground state.", "The crystal lies 10 meV per atom above another structure of this formula, one from OQMD in space group Pm-3m."]}, "run_times": {"this_property": ["r²SCAN single point with electric field gradients, 2 runs (4 atoms): 11 s (6,480 k-points) and 23 s (15,552 k-points) on 16 vCPUs (AMD EPYC).", "r²SCAN single point (4 atoms, 3,456 k-points): 21 s on 4 vCPUs (AMD EPYC).", "Together these used 10 vCPU-minutes."]}}